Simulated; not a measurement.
{"formula": "HfTiSn", "space_group": "P4/nmm", "property": "Mössbauer parameters", "of": {"nucleus": "119Sn"}, "method": {"name": "r²SCAN", "program": "dft", "known_error": "In our tests its isomer shifts missed 27 measured ones by 0.12 mm/s on average, and its splittings were typically a quarter off, and too large for tin(II)."}, "notes": ["The parameters are for atoms at rest. Velocities are for the γ ray of 23.87 keV. The splitting has the sign of eQVzz, for the excited level's tabulated quadrupole moment Q of −132 mb (Stone, IAEA, INDC(NDS)-0833, 2021).", "The hyperfine field rests on the calculated magnetic order, leaves out its orbital and dipolar parts, and isn't given as a value. At Sb in Pd₂MnSb it was 15% too large (Phys. Rev. C 13, OSTI 7362589).", "The isomer shift is against CaSnO₃ or SnO₂, from the density at the nucleus by a straight line that is fitted to the measured shifts of 27 sites. How well it ranks similar crystals hasn't been tested.", "Spin–orbit coupling is left out, which can move the gradients at and beside Hf and Sn. In our tests it moved some heavy elements' by next to nothing, and Bi's in Bi₂Se₃ by over half.", "The gradients are those of the magnetic state, whose order, uneven filling of the orbitals or slight distortion can give a site a gradient or an asymmetry that the structure's symmetry forbids.", "Where the asymmetry is near 1, the signs and Vzz's axis say little.", "A range runs over a site's atoms, which the magnetic state makes differ.", "The remaining notes are on the crystal's structure and ground state.", "r²SCAN can give a metal moments that are too large, or that the real one lacks, and can choose the wrong order."], "caution": "The crystal's structure or ground state is in some doubt; see the notes after the results.", "structure": {"origin_choice": 2, "cell": {"a": 4.001, "c": 7.717}, "sites": [["Hf", "2c", 0.25, 0.25, 0.3584], ["Ti", "2a", 0.75, 0.25, 0], ["Sn", "2c", 0.25, 0.25, 0.7365]], "relaxed_in": "r²SCAN", "starting_structure": "a calculated one from the Alexandria database"}, "values": {"sites": {"Sn": {"isomer_shift_mm_per_s": 1.6, "quadrupole_splitting_mm_per_s": {"from": 0.15, "to": 0.16}, "Vzz_1e21_V_per_m2": {"from": -1.94, "to": -1.57}, "asymmetry": {"from": 0.19, "to": 0.88}, "Vzz_axis": "along c (towards a neighbouring Hf)", "contact_hyperfine_field_T": null}}}, "ground_state": {"method": "r²SCAN", "program": "dft", "energy_above_hull_meV_per_atom": 23, "magnetic_order": "antiferromagnetic"}, "notes_on_the_results": {"notes": ["At Sn the calculation gives a contact hyperfine field of size 0.0 to 11.5 T.", "By Löwdin's projections, Sn's valence shell holds 1.30 s and 3.34 p electrons, of which the p orbital along the axis of Vzz holds 1.15 electrons, and the two across it 1.09 each on average. These counts move charge from anions to cations, so they compare only between sites with like neighbours, and to about 0.03 electron. In our tests an imbalance of under 0.2 electron followed the gradient poorly. In a few test crystals an s electron was worth about +3.6 mm/s of shift, and a p electron −0.4.", "The remaining notes are on the crystal's structure and ground state.", "A non-collinear magnetic order, of which none was calculated, is likely to be lower.", "In its magnetic order, a distortion shifts atoms by up to 0.02 Å, which is averaged out in the structure that is given."]}, "run_times": {"this_property": ["r²SCAN single point with electric field gradients, 2 runs (24 atoms, spin-polarised): 2.4 min (180 k-points) and 4.3 min (384 k-points) on 16 vCPUs (Intel Xeon).", "r²SCAN single point (24 atoms, 216 k-points, spin-polarised): 4.2 min on 16 vCPUs (Intel Xeon).", "Together these used 2.9 vCPU-hours."]}}